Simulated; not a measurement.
{"formula": "Tl2CeAs2O6", "space_group": "C2/m", "property": "relaxed structure and formation energy", "method": {"name": "r²SCAN+rVV10", "program": "our DFT code", "known_error": "On layered crystals in our tests, it missed measured formation enthalpies by 0.08 eV per atom and volumes by 1.9% on average. Its competing phases and elements may have used any of our builds. Put on one zero, their energies agreed within 0.13 meV per atom in nine of ten, but about one magnetic run in fifty ended in another state."}, "notes": ["DFT took every step of the relaxation. No distortion of lower symmetry was looked for, except any that an order of spins or orbitals brings, so the crystal may be unstable against one.", "The values with spin–orbit coupling rest on a further run, with no atom moved. All the others leave it out. In our tests on six compounds, our DFT code and VASP differed by 0.01 eV per atom on average in the coupling's effect on the formation energy.", "The hull is built from a list of measured and predicted phases of these elements, in the same method. Most of those were relaxed by a learned potential and then loosely by DFT, which in a few left the potential's cell as it was.", "Without spin–orbit coupling, which lowers free atoms of Tl, Pb, Bi and Po, the cohesive energy is too high.", "A label such as O1 counts that element's sites, in the structure's order.", "The formation energy is relative to hcp Tl, fcc Ce, grey As and O₂ molecules.", "Our list of phases has no other structure of this formula, so none was compared."], "caution": "Some of these results are doubtful; see the notes after them.", "values": {"formation_energy_eV_per_atom": -1.83, "energy_above_hull_meV_per_atom": 51, "cohesive_energy_eV_per_atom": 4.76, "band_gap_eV": 0.88, "gap_is_direct": true, "least_direct_gap_eV": 0.88, "density_g_per_cm3": 6.97, "volume_Å3_per_atom": 17.22, "magnetic_order": "none", "formation_energy_with_spin_orbit_eV_per_atom": -1.8, "band_gap_with_spin_orbit_eV": 0.79, "least_direct_gap_with_spin_orbit_eV": 0.81, "dimensions_of_bonding": 2, "is_polar": false, "nearest_neighbours_Å": {"As–O": 1.76, "Ce–O": 2.26, "Tl–O": 2.67}, "neighbours": {"Tl": "5 O (2 at 2.67, 1 at 2.74 and 2 at 3.14 Å) and 3 As (1 at 3.33 and 2 at 3.35 Å) [2 more O at 3.47 Å]", "Ce": "6 O at 2.26 Å [CeO₆ octahedron, angles 86 to 94°]", "As": "3 O (1 at 1.76 and 2 at 1.77 Å) and 3 Tl (1 at 3.33 and 2 at 3.35 Å)", "O1": "1 As at 1.76 Å, 1 Ce at 2.26 Å and 1 Tl at 2.74 Å", "O2": "1 As at 1.77 Å, 1 Ce at 2.26 Å and 2 Tl at 2.67 and 3.14 Å"}, "shortest_distances_of_other_pairs_Å": {"Tl–Ce": 3.74, "Tl–Tl": 3.82}, "lowest_mixture_of_other_formulas": [{"formula": "TlAsO2", "space_group": "Cc", "share_of_atoms": 0.727, "formation_energy_eV_per_atom": -1.172, "structure_is_from": "our own calculations"}, {"formula": "CeO2", "space_group": "Fm-3m", "share_of_atoms": 0.273, "formation_energy_eV_per_atom": -3.771, "structure_is_from": "the Materials Project"}], "energy_above_that_mixture_meV_per_atom": 51}, "structure": {"cell": {"a": 9.371, "b": 5.969, "c": 7.155, "beta": 108.8}, "sites": [["Tl", "4i", 0.2237, 0, 0.6518], ["Ce", "2a", 0, 0, 0], ["As", "4i", 0.4052, 0, 0.262], ["O", "4i", 0.2495, 0, 0.0448], ["O", "8j", -0.0162, 0.275, 0.7766]], "relaxed_in": "r²SCAN+rVV10", "before_relaxation": {"source": "a calculated one from the Alexandria database", "space_group": "C2/m", "cell": {"a": 10.148, "b": 6.059, "c": 7.441, "beta": 103.92}, "sites": [["Tl", "4i", 0.278, 0, 0.7413], ["Ce", "2a", 0, 0, 0], ["As", "4i", 0.389, 0, 0.2723], ["O", "4i", 0.2311, 0, 0.0968], ["O", "8j", 0.0219, 0.2742, 0.8029]]}}, "notes_on_the_results": {"notes": ["The crystal's relaxation moved far from the starting structure.", "Through its 5 O, Tl shares a face with 1 Ce, an edge with 1 As, and corners with 4 Tl (Tl–O–Tl 146°), 2 Ce and 3 As. Through its 6 O, Ce shares faces with 2 Tl, and corners with 4 Tl and 6 As. Through its 3 O, As shares an edge with 1 Tl, and corners with 3 Tl and 3 Ce.", "The strongest bonds, judged by their lengths, form layers, and the shortest contact between those is As–As at 3.29 Å.", "Started from a learned potential's guess instead, DFT relaxes the crystal into another form, which isn't clearly lower.", "No moments survive from a start with parallel spins.", "The band gap is direct, at the zone-boundary point k = (1, 0, 0). The conduction bands are as low at the zone-boundary point k = (1, 0, −0.5), to within 0.01 eV. Here k is in the reciprocal axes of the conventional cell.", "At its size, the gap in r²SCAN+rVV10 is typically 20 to 40% too narrow, by our tests, and can be under half the real one."]}, "run_times": {"relaxation_and_ground_state": ["The learned potential PET-MAD, first guess at the structure, which DFT may not use (11 atoms): 12 s on 4 vCPUs (AMD EPYC).", "Our DFT code, r²SCAN+rVV10 single point, 3 runs (11 atoms): from 12 s (75 k-points) to 17 s (48 k-points, spin-polarised) on 4 vCPUs (Intel Xeon), summing to 46 s.", "Our DFT code, r²SCAN+rVV10 single point (11 atoms, 240 k-points): 6 s on 16 vCPUs (AMD EPYC).", "Our DFT code, r²SCAN+rVV10 relaxation, 6 runs (11 atoms): from 6 s (100 k-points, 2 steps) to 24 s (90 k-points, 10 steps) on 16 vCPUs (Intel Xeon), summing to 89 s.", "Our DFT code, r²SCAN+rVV10 relaxation, 2 runs (11 atoms, 30 k-points): 21 s (7 steps) and 32 s (9 steps) on 4 vCPUs (Intel Xeon).", "Our DFT code, r²SCAN+rVV10 single point with band energies (11 atoms, 144 k-points, bands at 164 k-points): 20 s on 16 vCPUs (Intel Xeon).", "Our DFT code, r²SCAN+rVV10 single point with band energies (11 atoms, 144 k-points, bands at 15 k-points): 19 s on 4 vCPUs (Intel Xeon).", "Our DFT code, r²SCAN+rVV10+SOC single point with band energies (11 atoms, 75 k-points, bands at 11 k-points): 23 s on 16 vCPUs (Intel Xeon).", "Together these used 45 vCPU-minutes."]}}